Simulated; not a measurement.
{"film": "amorphous In–Ga–Zn oxide (In:Ga:Zn = 4:2:3)", "defect": "one H in an oxygen vacancy", "method": "Plane-wave PAW DFT in VASP 6.6.1, with the potentials In_d, Ga_d_GW, Zn, O and H, at 450 eV, in a periodic amorphous cell of about 72 metal atoms, made self-consistent at the one k-point (¼, ¼, ¼). Each run begins with a rough one in PBEsol, which in a charged cell gives a BRMIX warning, as it starts from neutral atoms. Every run is a single point at a structure that r²SCAN relaxed in our DFT code, in a cell that a learned potential had quenched. A defect's structure is a minimum from a search about one site. It needn't be the lowest there, nor its charge the stable one. The cell has one defect for about 100 O, and a uniform background cancels any charge. Its O are matched to the perfect film's by the least movement, which also names any vacant site, and a distance from the defect is from the nearest of that site and its H. r²SCAN and LAK are meta-GGAs, and HSE06 is a screened hybrid. A hyperfine coupling, as ESR or ENDOR sees it, is between the cell's one unpaired electron and a nucleus, with the atoms at rest, scalar relativity and no spin–orbit coupling. It has an isotropic (Fermi contact) part and a dipolar one, and its principal values include both. The core's polarisation is included for O, and left out for the metals. The nuclear g-factors are 5.586 for ¹H, −0.758 for ¹⁷O, 1.231 for ¹¹⁵In, 1.344 for ⁶⁹Ga and 0.350 for ⁶⁷Zn, from PySCF's table. An atom's spin is that within its own sphere, so the atoms' spins add up to less than one, and H's small sphere holds only about 37% of a neutral H atom's. The spread is the share of the atoms over which the spin lies, by the participation ratio of their spins' sizes. The pattern's standard deviation is that in field of all the ESR lines together, resolved splittings included, from the couplings of all the cell's In, Ga and H, taken as those isotopes, over all directions, at a g of 2 and in a much greater field. It isn't one line's width, and where one nucleus gives most of it, ESR may see separate lines. In, Ga and Zn count as bonded to O within 2.65, 2.35 and 2.5 Å, and to H within 2.45, 2.2 and 2.25, and H to O within 1.3.", "film's_making": "The film is modelled by 6 cubic, periodic and stoichiometric cells of 168 atoms, with no surface and no hydrogen of their own. A learned potential cooled each from a melt, at 10 K/ps from 1,900 to 700 K, at no pressure. 2 more of this film's cells were dropped for beginning to crystallise. r²SCAN relaxed the cells to zero pressure, though a cube keeps a shear stress of about 1 GPa, and aged them: it put a vacancy (neutral, and +2) or a proton at each O, or a hydride beside each metal atom, relaxed, undid that and relaxed again, and kept any form that was over 0.04 eV lower with no O–O or metal–metal bond. A wider search can still find lower ones. A sputtered or ALD film isn't made so, and its structure may differ.", "known_errors": "Such a form is almost never the stable one, and many sites have none. Of about 2,100, 99% lay over the mean of the two neighbouring charges in HSE06, and a neutral H atom by 1.7 to 3.2 eV. In eight small radicals in r²SCAN, each element's largest principal values were on average within 3% of those of PySCF with all electrons. In another, whose spin lies in a p orbital of O, r²SCAN's isotropic part there was 50% too large, and HSE06's 4%. At a Zn with spin in its d shell, the core's term that is left out can exceed the isotropic coupling. In six defects' cells in r²SCAN, four k-points moved the largest isotropic coupling by at most 3%, though in three the gap closed, so a larger cell, which wasn't tried, might not hold the electron so. LAK's and HSE06's values are at r²SCAN's structure, and would differ at their own. No second code has repeated a film.", "lab_check": "Against the largest principal values at ten nuclei, of interstitial Zn in ZnSe, H in CaF₂, muonium in MgO and the radicals ZnH, GaO and InO, HSE06's median miss was 5%, with eight within 30%, which passes our bars of 15% and three quarters. r²SCAN's was 5%, and LAK's 6%. But the only Ga and In among them, in GaO and InO, were 46 and 68% too small in HSE06, 30 and 44% in r²SCAN, and 10 and 12% in LAK. We found no measured coupling of a vacancy, or in a film.", "series": "Hyperfine couplings: single H atoms in oxygen vacancies in amorphous In–Ga–Zn oxide (In:Ga:Zn = 4:2:3)", "cell": {"name": "cell 5, site 151, from a later search", "atoms_with_no_defect": "In32 Ga16 Zn24 O96", "side_Å": 12.91, "film's_density_g/cm³": 6.04}, "charge": "0", "hydrogen_is": "H on metal", "metals_about_the_vacant_site_in_the_perfect_film": "In2Zn", "atoms_within_4_Å_of_the_defect_or_described_below,_by_their_numbers_in_this_cell,_xyz_in_Å": "the vacant site: 0.02 0.04 -0.05; H 167: 0.00 0.00 0.00; Zn 48: 0.83 1.65 0.01; In 30: -1.62 -0.43 -0.66; O 160: 2.46 1.10 -0.76; O 109: -0.61 2.68 -0.60; O 135: -2.51 0.17 1.25; O 158: -0.75 -1.48 -2.36; O 106: 1.18 2.15 1.88; O 144: 0.39 1.53 -2.83; O 83: 2.30 -2.19 0.00; O 153: -1.12 -2.61 1.50; In 31: 3.28 -0.38 0.45; O 104: -2.50 0.95 -2.07; O 90: -0.76 0.59 3.29; Ga 43: -1.25 2.42 -2.31; In 24: 0.61 -0.37 -3.51; In 20: -1.94 2.04 2.18; Zn 57: 1.24 0.80 3.34; In 8: -1.94 -1.24 2.95; O 85: -3.20 -1.94 -0.54; O 77: 2.89 -0.29 2.61; In 29: -3.71 -1.11 -6.43; In 1: 2.53 -2.89 -4.76; In 18: 4.22 0.14 -3.34; Zn 66: -1.65 -1.68 -4.17; O 101: 2.49 -1.19 -3.31", "about_this_form": ["In r²SCAN this form's highest filled level lies over the conduction edge or within 0.3 eV of it, so in a larger cell the band may take its electrons."], "electrons": "one more than O²⁻, OH⁻, H⁻ and H₂ need", "spin's_spread": {"r²SCAN": 0.042, "LAK": 0.037, "HSE06": 0.033}, "atom_with_the_most_spin_in_its_sphere": {"r²SCAN": "In 24", "LAK": "In 24", "HSE06": "In 24"}, "nuclei,_which_are_any_H_and_the_atoms_with_the_most_spin_or_contact_density": [{"nucleus": "¹H of atom 167", "neighbours_(and_how_many_O_each_metal_has)": "In at 1.80 Å (4 O), Zn at 1.85 Å (3 O); nearest O at 2.80 and 2.81 Å", "spin_in_s,_p_and_d": {"r²SCAN": "0.006 0.000 0.000", "LAK": "0.005 0.000 0.000", "HSE06": "0.004 0.000 0.000"}, "isotropic_coupling_MHz": {"r²SCAN": 21.9, "LAK": 18.4, "HSE06": 16.8}, "principal_values_MHz": {"r²SCAN": [21.1, 21.5, 23.2], "LAK": [17.5, 17.9, 19.7], "HSE06": [15.9, 16.3, 18.3]}}, {"nucleus": "¹¹⁵In of atom 24", "neighbours": "O at 2.03, 2.06 and 2.10 Å; nearest metal Zn at 2.70 Å", "from_the_defect_Å": 3.54, "in_the_perfect_film": "O at 2.08, 2.09, 2.10, 2.14 and 2.21 Å; nearest metal Zn at 2.98 Å", "moved_from_there_Å": 1.72, "spin_in_s,_p_and_d": {"r²SCAN": "0.138 0.079 0.001", "LAK": "0.153 0.091 -0.004", "HSE06": "0.168 0.081 0.004"}, "isotropic_coupling_MHz": {"r²SCAN": 4496, "LAK": 4918, "HSE06": 4843}, "principal_values_MHz": {"r²SCAN": [4411, 4414, 4664], "LAK": [4821, 4822, 5111], "HSE06": [4749, 4752, 5029]}}, {"nucleus": "¹⁷O of atom 158", "neighbours_(and_how_many_O_each_metal_has)": "Zn at 1.98 Å (4 O), Zn at 2.03 Å (4 O), In at 2.10 Å (3 O), In at 2.17 Å (4 O)", "from_the_defect_Å": 2.88, "in_the_perfect_film": "Zn at 1.94 Å (4 O), Zn at 1.98 Å (4 O), In at 2.14 Å (5 O), In at 2.23 Å (5 O)", "moved_from_there_Å": 0.05, "spin_in_s,_p_and_d": {"r²SCAN": "0.008 0.062 0.000", "LAK": "0.008 0.064 0.000", "HSE06": "0.009 0.065 0.000"}, "isotropic_coupling_MHz": {"r²SCAN": -72, "LAK": -75, "HSE06": -79}, "principal_values_MHz": {"r²SCAN": [-60, -60, -97], "LAK": [-63, -63, -99], "HSE06": [-65, -65, -105]}}, {"nucleus": "¹⁷O of atom 101", "neighbours_(and_how_many_O_each_metal_has)": "In at 2.06 Å (3 O), In at 2.15 Å (6 O), In at 2.18 Å (5 O), In at 2.23 Å (5 O)", "from_the_defect_Å": 4.28, "in_the_perfect_film": "In at 2.09 Å (5 O), In at 2.18 Å (6 O), In at 2.20 Å (5 O), In at 2.22 Å (5 O)", "moved_from_there_Å": 0.14, "spin_in_s,_p_and_d": {"r²SCAN": "0.009 0.059 0.000", "LAK": "0.009 0.063 0.000", "HSE06": "0.010 0.060 0.000"}, "isotropic_coupling_MHz": {"r²SCAN": -81, "LAK": -81, "HSE06": -87}, "principal_values_MHz": {"r²SCAN": [-69, -69, -104], "LAK": [-69, -70, -104], "HSE06": [-75, -75, -112]}}, {"nucleus": "⁶⁷Zn of atom 66", "neighbours": "O at 1.89, 1.95, 2.03 and 2.06 Å; nearest metal Zn at 2.67 Å", "from_the_defect_Å": 4.77, "in_the_perfect_film": "O at 1.88, 1.94, 2.04 and 2.15 Å; nearest metal Zn at 2.78 Å", "moved_from_there_Å": 0.29, "spin_in_s,_p_and_d": {"r²SCAN": "0.000 0.001 0.013", "LAK": "-0.001 0.001 0.013", "HSE06": "0.000 0.002 0.011"}, "isotropic_coupling_MHz": {"r²SCAN": -1.4, "LAK": -5.2, "HSE06": 1.0}, "principal_values_MHz": {"r²SCAN": [-0.6, 1.3, -4.9], "LAK": [-2.1, -4.8, -8.8], "HSE06": [1.4, -2.3, 3.9]}}, {"nucleus": "¹¹⁵In of atom 29", "neighbours": "O at 2.11, 2.13, 2.14, 2.15 and 2.18 Å; nearest metal Zn at 3.11 Å", "from_the_defect_Å": 7.48, "in_the_perfect_film": "O at 2.11, 2.13, 2.15, 2.16 and 2.19 Å; nearest metal In at 3.19 Å", "moved_from_there_Å": 0.07, "spin_in_s,_p_and_d": {"r²SCAN": "0.004 0.002 0.000", "LAK": "0.003 0.002 0.000", "HSE06": "0.003 0.002 0.000"}, "isotropic_coupling_MHz": {"r²SCAN": 111, "LAK": 96, "HSE06": 94}, "principal_values_MHz": {"r²SCAN": [108, 109, 116], "LAK": [93, 94, 102], "HSE06": [92, 92, 99]}}, {"nucleus": "¹¹⁵In of atom 18", "neighbours": "O at 2.06, 2.11, 2.16, 2.18 and 2.26 Å; nearest metal In at 3.15 Å", "from_the_defect_Å": 5.34, "in_the_perfect_film": "O at 2.06, 2.11, 2.17, 2.20 and 2.29 Å; nearest metal In at 3.18 Å", "moved_from_there_Å": 0.08, "spin_in_s,_p_and_d": {"r²SCAN": "0.003 0.001 0.000", "LAK": "0.002 0.000 0.000", "HSE06": "0.003 0.001 0.000"}, "isotropic_coupling_MHz": {"r²SCAN": 84.9, "LAK": 62.8, "HSE06": 74.3}, "principal_values_MHz": {"r²SCAN": [83.4, 83.4, 87.8], "LAK": [61.2, 61.4, 65.9], "HSE06": [72.6, 72.8, 77.5]}}, {"nucleus": "¹¹⁵In of atom 1", "neighbours": "O at 2.07, 2.08, 2.08, 2.23 and 2.38 Å; nearest metal In at 2.97 Å", "from_the_defect_Å": 6.09, "in_the_perfect_film": "O at 2.07, 2.08, 2.09, 2.22 and 2.30 Å; nearest metal In at 2.92 Å", "moved_from_there_Å": 0.2, "spin_in_s,_p_and_d": {"r²SCAN": "0.003 -0.001 0.001", "LAK": "0.002 -0.002 0.001", "HSE06": "0.002 0.000 0.001"}, "isotropic_coupling_MHz": {"r²SCAN": 85.1, "LAK": 47.4, "HSE06": 70.1}, "principal_values_MHz": {"r²SCAN": [83.0, 84.1, 88.2], "LAK": [45.1, 46.7, 50.3], "HSE06": [67.5, 68.7, 74.2]}}], "ESR_pattern's_standard_deviation_mT": {"whole": {"r²SCAN": 462.1, "LAK": 505.1, "HSE06": 497.5}, "without_the_nucleus_that_adds_most": {"r²SCAN": 23.3, "LAK": 16.9, "HSE06": 19.0}}, "run_times": ["r²SCAN single point with spin, and hyperfine couplings, in VASP (168 atoms): 2,515 s on 16 vCPUs (AMD EPYC).", "LAK single point with spin, and hyperfine couplings, in VASP (168 atoms): 2,132 s on 16 vCPUs (Intel Xeon).", "HSE06 single point with spin, and hyperfine couplings, in VASP (168 atoms): 3,634 s on 32 vCPUs (AMD EPYC)."]}